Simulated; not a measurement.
{"formula": "ZnMnO(AsO4)", "space_group": "Pnma", "property": "band gap and magnetic moments under pressure", "method": {"name": "r²SCAN+U (U = 1.7 eV on Mn), from cells of slightly less and more volume with the shape and atoms relaxed, at 0 K", "program": "dft", "known_error": "In our tests of r²SCAN on nine mostly stiff crystals without moments, the gap's dE/d ln V was on average 1.0 eV from the measured one and its dE/dP 7 meV per GPa, though a soft crystal's error per GPa can be many times that, and those tests say nothing of a magnet's slopes."}, "notes": ["The remaining notes are on the crystal's structure and ground state.", "In our tests on oxides, the gap in r²SCAN with a U missed measured ones by 0.5 eV on average, and was about as often too wide as too narrow.", "r²SCAN+U can choose the wrong magnetic order, or give one to a crystal that really has none."], "caution": "Some of these results are doubtful; see the notes after them.", "structure": {"cell": {"a": 8.028, "b": 6.121, "c": 8.261}, "sites": [["Zn", "4c", 0.0161, 0.25, 0.3066], ["Mn", "4a", 0, 0, 0], ["As", "4c", 0.3552, 0.25, 0.8327], ["O", "4c", 0.0103, 0.25, 0.5323], ["O", "4c", 0.1651, 0.25, 0.9178], ["O", "4c", 0.4012, 0.25, 0.4052], ["O", "8d", 0.128, 0.5227, 0.2153]], "relaxed_in": "r²SCAN+U (U = 1.7 eV on Mn)", "starting_structure": "a calculated one from the Materials Project"}, "values": {"gap_slope_with_pressure_meV_per_GPa": -43.8, "gap_slope_with_log_volume_eV": 2.64, "least_direct_gap_slope_with_log_volume_eV": null, "log_moment_slope_with_log_volume": 0.06, "hydrostatic_bulk_modulus_GPa": 60.2}, "ground_state": {"method": "r²SCAN+U", "program": "dft", "energy_above_hull_meV_per_atom": 26, "band_gap_eV": 1.1, "magnetic_order": "ferromagnetic"}, "notes_on_the_results": {"notes": ["With 2% less and more volume (steps of 0.02 in ln V), and the shape and atoms relaxed, in the same magnetic order, the pressure changes by +1.27 and −1.14 GPa, which is a bulk modulus of 60.2 GPa. Each 1% of volume changes a by 0.70%, b by 0.23% and c by 0.07%.", "The r²SCAN+U gap changes by −49 meV when squeezed and by +57 meV when stretched, so dE/d ln V is 2.64 eV and dE/dP is −43.8 meV per GPa.", "The least direct gap changes by −62 meV when squeezed and by +28 meV when stretched. Those make no single slope. The squeezed side alone gives a dE/d ln V of 3.11 eV and the stretched side 1.40, and neither counts as a result.", "The integral of the spin density's size, which is 0.53 μB per atom, changes by −0.11% when squeezed and by +0.12% when stretched, so d ln m/d ln V is 0.06. The net moment doesn't change.", "The remaining notes are on the crystal's structure and ground state.", "The crystal's relaxation began in space group P2_12_12_1 with 32 atoms in the primitive cell, and ended within 0.03 Å of the higher symmetry of space group Pnma.", "The gap depends on the magnetic order: on the k-points of the final runs in r²SCAN+U, an order with opposed spins at +1.5 meV per Mn has a gap about 0.4 eV wider than the given order's."]}, "run_times": {"this_property": ["r²SCAN+U relaxation in a fixed cell, 6 runs (32 atoms, 96 k-points, spin-polarised): from 49 s (1 step) to 2.5 min (7 steps) on 16 vCPUs (AMD EPYC), summing to 9.8 min.", "r²SCAN+U single point with band energies, 3 runs (32 atoms, 96 k-points, bands at 32 k-points, spin-polarised): 48 to 68 s each on 16 vCPUs (AMD EPYC), summing to 3.0 min.", "Together these used 3.4 vCPU-hours."]}}